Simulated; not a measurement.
{"formula": "Rb2Ge2S5", "space_group": "C2/c", "property": "electric field gradients and quadrupole couplings", "method": {"name": "r²SCAN+rVV10", "program": "dft", "known_error": "In our tests on 74 crystals, 83 quadrupole couplings of various elements lay typically 10% from the measured ones, and within 25% four times in five, though small ones can be far off."}, "notes": ["The gradients are for atoms at rest. Vzz is the tensor's principal value of largest size. A coupling is the size of eQVzz/h, for the isotope's tabulated quadrupole moment Q (Stone, IAEA, INDC(NDS)-0833, 2021). A site's number counts its element's sites in the structure's order.", "The remaining notes are on the crystal's structure and ground state.", "The gap in r²SCAN+rVV10 is typically 20 to 30% too narrow, by our tests."], "caution": "Some of these results are doubtful; see the notes after them.", "values": {"sites": {"Rb1": {"Vzz_1e21_V_per_m2": -3.89, "asymmetry": 0.32, "Vzz_axis": "at 27° to its shortest bond (to S)", "isotope": "87Rb", "quadrupole_coupling_size_MHz": 12.6, "highest_NQR_line_MHz": 6.39}, "Rb2": {"Vzz_1e21_V_per_m2": -2.34, "asymmetry": 0.93, "Vzz_axis": "at 36° to its shortest bond (to S)", "isotope": "87Rb", "quadrupole_coupling_size_MHz": 7.54, "highest_NQR_line_MHz": 4.27}, "Ge1": {"Vzz_1e21_V_per_m2": -7.6, "asymmetry": 0.26, "isotope": "73Ge", "quadrupole_coupling_size_MHz": 36.0, "highest_NQR_line_MHz": 5.97}, "Ge2": {"Vzz_1e21_V_per_m2": -8.46, "asymmetry": 0.13, "isotope": "73Ge", "quadrupole_coupling_size_MHz": 40.1, "highest_NQR_line_MHz": 6.67}, "S1": {"Vzz_1e21_V_per_m2": -17.5, "asymmetry": 0.54, "isotope": "33S", "quadrupole_coupling_size_MHz": 29.4, "highest_NQR_line_MHz": 15.4}, "S2": {"Vzz_1e21_V_per_m2": -16.5, "asymmetry": 0.45, "isotope": "33S", "quadrupole_coupling_size_MHz": 27.6, "highest_NQR_line_MHz": 14.3}, "S3": {"Vzz_1e21_V_per_m2": -15.5, "asymmetry": 0.57, "isotope": "33S", "quadrupole_coupling_size_MHz": 26.0, "highest_NQR_line_MHz": 13.7}, "S4": {"Vzz_1e21_V_per_m2": 16.9, "asymmetry": 0.11, "isotope": "33S", "quadrupole_coupling_size_MHz": 28.3, "highest_NQR_line_MHz": 14.2}, "S5": {"Vzz_1e21_V_per_m2": -17.0, "asymmetry": 0.51, "isotope": "33S", "quadrupole_coupling_size_MHz": 28.5, "highest_NQR_line_MHz": 14.9}, "S6": {"Vzz_1e21_V_per_m2": 18.2, "asymmetry": 0.07, "isotope": "33S", "quadrupole_coupling_size_MHz": 30.6, "highest_NQR_line_MHz": 15.3}}}, "structure": {"cell": {"a": 15.315, "b": 15.375, "c": 9.082, "beta": 106.94}, "sites": [["Rb", "8f", 0.1345, 0.0716, 0.1314], ["Rb", "8f", 0.1555, 0.3646, 0.3801], ["Ge", "8f", 0.0673, 0.2035, 0.6177], ["Ge", "8f", 0.1074, 0.3733, 0.9065], ["S", "4e", 0, 0.542, 0.25], ["S", "4e", 0, 0.8847, 0.25], ["S", "8f", 0.0422, 0.2847, 0.0414], ["S", "8f", 0.1201, 0.1261, 0.4703], ["S", "8f", 0.1753, 0.2876, 0.7691], ["S", "8f", 0.2092, 0.4483, 0.0632]], "relaxed_in": "r²SCAN+rVV10", "starting_structure": "a calculated one from the Materials Project"}, "ground_state": {"method": "r²SCAN+rVV10", "program": "dft", "energy_above_hull_meV_per_atom": 0, "magnetic_order": "none"}, "notes_on_the_results": {"notes": ["Where the asymmetry is near 1, Vzz's sign and axis say little."]}, "run_times": {"this_property": ["r²SCAN+rVV10 single point with electric field gradients (36 atoms, 48 k-points): 26 s on 16 vCPUs (AMD EPYC)."]}}